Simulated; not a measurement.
{"formula": "Rb2Cu2HfTe4", "space_group": "C222", "property": "spin–orbit splittings at the band edges", "method": {"name": "r²SCAN with spin–orbit coupling", "program": "dft", "known_error": "In our tests on 11 semiconductors with no atom heavier than tellurium, r²SCAN's split-off energies were typically 5% under the measured ones (in Carrier and Wei, arXiv:cond-mat/0403409), while its gaps are usually too narrow, and its spin splittings have had only one test against measurement (Sakano et al., arXiv:1205.3005)."}, "notes": ["The bands, and so the gap, were made self-consistent with spin–orbit coupling, with no atom moved.", "Coordinates of k are in the reciprocal axes of the conventional cell.", "The remaining notes are on the crystal's structure and ground state.", "r²SCAN+rVV10 puts Cu's and Ag's filled d levels too high, so such a compound's gap is typically 0.6 to 1.1 eV too narrow, and can close."], "structure": {"cell": {"a": 6.155, "b": 14.748, "c": 6.151}, "sites": [["Rb", "4k", 0.25, 0.25, 0.2471], ["Cu", "2a", 0, 0, 0], ["Cu", "2c", 0.5, 0, 0.5], ["Hf", "2b", 0, 0.5, 0], ["Te", "8l", 0.2418, 0.1026, 0.7418]], "relaxed_in": "r²SCAN+rVV10", "starting_structure": "a calculated one, made by putting other elements into a structure from the Materials Project or the Crystallography Open Database and relaxing it with the learned potential PET-OMat"}, "values": {"r²SCAN_gap_without_the_coupling_eV": 1.54, "r²SCAN_gap_with_the_coupling_eV": 1.53, "valence_top_at": "near k = (0.01, 0, 0.49)", "conduction_bottom_at": "zone-boundary point k = (0, 1, 0)", "valence_spin_splitting_meV": 4, "valence_spin_splitting_coefficient_α_eV_Å": 0.15, "conduction_spin_splitting_meV": 0, "conduction_spin_splitting_coefficient_α_eV_Å": 0.17}, "ground_state": {"method": "r²SCAN+rVV10", "program": "dft", "energy_above_hull_meV_per_atom": 0, "magnetic_order": "none"}, "notes_on_the_results": {"notes": ["Without the coupling, neither edge is a threefold level that lies clear of the other bands, so no split-off energy is given.", "Spins at the valence edge: the band's two branches lie 4.3 meV apart. The edge lies 0.016 Å⁻¹ from the zone-boundary point k = (0, 0, 0.5), where time reversal makes them meet, and 1.3 meV higher than the band there. Near that point they part by 2αk, with a linear coefficient α of 0.15 eV Å along [1 0 0], 0.09 along [0 0 1], and 0.07 at right angles to both. The spins point towards the point or away from it, in a radial pattern. Their component along any one axis makes up at most 61% of their squared length, with each direction of k weighted by its splitting squared. Rashba's pattern makes up 0% of the spins' squared length, with the same weights.", "Spins at the conduction edge: the band's two branches lie within 1 meV of each other. Near the zone-boundary point k = (0, 1, 0) they part by 2αk, with a linear coefficient α of 0.17 eV Å along [1 0 0], 0.09 along [0 0 1], and next to nothing at right angles to both. The spins turn the opposite way to k as k goes round the point, in Dresselhaus's pattern. Their component along any one axis makes up at most 78% of their squared length, with each direction of k weighted by its splitting squared. Rashba's pattern makes up 0% of the spins' squared length, with the same weights."]}, "run_times": {"this_property": ["r²SCAN single point, 2 runs (9 atoms): 13 s (36 k-points) and 19 s (144 k-points) on 4 vCPUs.", "r²SCAN single point with band energies, 3 runs (9 atoms, 36 k-points): from 17 s (bands at 16 k-points) to 40 s (bands at 64 k-points) on 4 vCPUs (Intel Xeon), summing to 80 s.", "r²SCAN+SOC single point with band energies (9 atoms, 36 k-points, with a search for the band edges over many further k-points): 92 s on 16 vCPUs (Intel Xeon).", "Together these used 32 vCPU-minutes."]}}